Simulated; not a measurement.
{"formula": "TaVFe2", "space_group": "P4/mmm", "property": "plasma frequency and Fermi velocity", "method": {"name": "r²SCAN", "program": "The DFT code and BoltzTraP2 26.3.1", "known_error": "In our tests on 28 metals, its plasma frequencies missed the measured ones by 13% in the median and were mostly too high, most of all in the magnets Fe and FeSn, at 1.7 and 2.6 times the measured."}, "notes": ["BoltzTraP2 interpolated the bands from 845 irreducible k-points. The sums over the Fermi surface are at 300 K, without spin–orbit coupling. The plasma frequency is Drude's, unscreened. All electrons are taken to have one mean free path λ, which isn't calculated. Correlations that make electrons heavier are left out.", "These are the figures of the magnetic order that is given, and can change much with that order.", "The remaining notes are on the crystal's structure and ground state.", "r²SCAN puts the magnetic metals Cr, Fe and Co too low in energy beside many of their compounds, so one that has been made can seem unstable, most of all where that element is among its competing phases.", "r²SCAN can give a metal moments that are too large, or that the real one lacks, and can choose the wrong order."], "values": {"plasma_frequency_eV": 4.77, "rms_fermi_velocity_1e5_m_per_s": 3.72, "resistivity_times_mean_free_path_1e-16_ohm_m2": 8.87, "lowest_plasma_frequency_eV": 4.31, "highest_plasma_frequency_eV": 4.98, "resistivity_times_mean_free_path_along_best_axis_1e-16_ohm_m2": 8.14, "resistivity_times_mean_free_path_along_worst_axis_1e-16_ohm_m2": 10.8, "spin_polarisation_of_current_percent": 55}, "structure": {"cell": {"a": 2.969, "c": 6.128}, "sites": [["Ta", "1a", 0, 0, 0], ["V", "1b", 0, 0, 0.5], ["Fe", "2h", 0.5, 0.5, 0.2702]], "relaxed_in": "r²SCAN", "starting_structure": "a calculated one from the Alexandria database"}, "ground_state": {"method": "r²SCAN", "program": "dft", "energy_above_hull_meV_per_atom": 108, "magnetic_order": "ferrimagnetic"}, "notes_on_the_results": {"notes": ["The plasma frequency is 4.98 eV in the ab plane and 4.31 along c, with a root mean square of 4.77.", "The resistivity times λ is 8.14 × 10⁻¹⁶ Ω m² in the ab plane and 10.8 along c, with a harmonic mean of 8.87.", "The mean plasma frequency is 4.19 eV for the majority spin and 2.27 eV for the minority spin, which add in squares. In these sums the two spins have 0.52 and 0.33 states per eV and atom, with root-mean-square velocities of 4.18 and 2.84 × 10⁵ m/s. With one relaxation time, the current's spin polarisation is 55%, in favour of the majority spin."]}, "run_times": {"this_property": ["r²SCAN single point with band energies, 5 runs (4 atoms, 3,872 k-points, spin-polarised): from 6 s (bands at 135 k-points) to 12 s (bands at 845 k-points) on 16 vCPUs (AMD EPYC), summing to 48 s.", "BoltzTraP2, band interpolation and Boltzmann transport, 3 runs (4 atoms, 11 bands): from 12 s (135 irreducible k-points) to 19 s (845 irreducible k-points) on 4 vCPUs (AMD EPYC), summing to 43 s.", "Together these used 16 vCPU-minutes."]}}